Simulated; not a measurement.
{"material": "Fm-3m CoSi₂(110) on I4/mmm Hf₃Te₂(001)", "family": "joints between two conductors", "design": {"substrate": "Hf3Te2", "film": "CoSi2", "fit": 1}, "method": "One abrupt interface between two stoichiometric slabs in vacuum, at 0 K, with the film strained to the substrate. Indices are on the axes of each space group's standard setting. Each crystal was relaxed beforehand in r²SCAN+rVV10 in VASP. The learned potential PET-MAD ranked its faces and endings, and with D3 chose the arrangement, and but for magnetic metals and some other magnets set the film's thinning and inner displacements and each slab's far face, which DFT holds as they are. r²SCAN+rVV10 in our DFT code (PAW, 480 eV, dipole correction) relaxed up to 6 Å on each side of the interface, and the same atoms of each slab alone, for up to three pairs of endings. The values are those of the pair with the highest work of separation less the cost of its two cuts, which is the potential's less what the bare slabs gain in DFT.", "check_against_measurements": {"summary": "The works were compared with published values for 30 pairs. The 6 pairs of solid elements, whose values rest on estimated surface energies, were 0.27 J/m² off (root mean square), but the 24 of a metal on a carbide, nitride or boride, mostly measured as liquid drops and then raised by 28% (the median by which the solid metals' calculated surface energies exceed their liquids' measured surface tensions), were 1.3 J/m² too high on average, and their differences hardly beat predicting none (1.15 against 1.26 J/m²). The work functions of 41 faces, nearly all of elements, were 0.31 eV off, and 0.11 eV too low on average. Works between other compounds, and the distance, are unchecked. About a fifth of the library was added after this comparison: most of its magnets, ordered alloys and semimetals, every crystal of over 24 atoms, and those with Pr, Nd or a noble gas.", "properties": {"work of separation": {"bar": "missed, with an error in a change of 1.18 J/m², against a bar of 0.45 and 1.44 for predicting no change", "least_change_taken_as_resolved": "1.45 J/m²"}, "contact potential": {"bar": "missed, with an error in a change of 0.41 eV, against a bar of 0.30 and 0.82 for predicting no change", "least_change_taken_as_resolved": "0.45 eV"}}}, "warnings": ["Nothing tests how far the two crystals would react in time, or whether this interface could be grown. Other faces, endings or oxygen contents can give very different values."], "substrate": {"formula": "Hf3Te2", "space_group": "I4/mmm", "lattice_lengths_A": [3.68, 3.68, 18.276], "face": "(001)", "cells_in_the_ending": 1, "outer_planes_before_relaxing": "Te, Hf at 1.3 Å", "on_the_relaxed_bare_face": "each element's outermost atom lies at a depth of 0.0 Å for Te and 1.3 Å for Hf", "bare_work_function_eV": 4.09}, "film": {"formula": "CoSi2", "space_group": "Fm-3m", "lattice_lengths_A": [5.308, 5.308, 5.308], "face": "(110)", "cells_in_the_ending": 1, "outer_planes_before_relaxing": "CoSi₂, CoSi₂ at 1.9 Å", "on_the_relaxed_bare_face": "each element's outermost atom lies at a depth of 0.0 Å for Co and 0.1 Å for Si", "note": "The lattice lengths are the unstrained crystal's, and the bare levels the strained film's.", "bare_work_function_eV": 4.95}, "fit": "2 cells of CoSi₂(110) on 3 of Hf₃Te₂(001), with [1-10] along [010], in 40.6 Å² and 72 atoms; the film is strained by +4.0% and −1.9% in the plane and −1.2% along its normal", "values": {"work_of_separation_J_per_m2": 0.71, "shortest_distance_across_A": 2.64, "contact_potential_eV": 0.87}, "standard_errors": {}, "definitions": {"work_of_separation_J_per_m2": "The energy to part the interface into two relaxed slabs, with the film still strained.", "shortest_distance_across_A": "The shortest distance between an atom of the substrate and one of the film.", "contact_potential_eV": "The film's work function less the substrate's, on the bare faces that join."}, "search": ["the learned potential PET-MAD, with D3's dispersion, relaxed 32 placings, and has a work of separation of 0.88 J/m² for this one", "Hf₃Te₂ ends, before relaxing and in one cell of its face, in Te, Hf at 1.3 Å", "CoSi₂ ends, before relaxing and in one cell of its face, in CoSi₂, CoSi₂ at 1.9 Å"], "other_endings": [], "bonding": "shortest distance across 2.64 Å (Co–Te, the film's atom first); contacts within 1.17 times their covalent radii and 0.7 Å of both atoms' shortest: Co–Te 4.9 per nm² at 2.64 Å", "structure": {"cell_A": [[3.68, 0.0, 0.0], [0.0, 11.04, 0.0], [0.0, 0.0, 43.2]], "symbols": "Te Hf Hf Hf Te Te Hf Hf Hf Te Te Hf Hf Hf Te Te Hf Hf Hf Te Te Hf Hf Hf Te Te Hf Hf Hf Te Co Si Si Co Si Si Co Si Si Co Si Si Co Si Si Co Si Si Co Si Si Co Si Si Co Si Si Co Si Si Co Si Si Co Si Si Co Si Si Co Si Si", "substrate_atoms": 30, "positions_from_the_learned_potential_A": [[1.84, 1.84, 7.26], [0.0, 11.04, 8.58], [1.84, 1.84, 10.26], [0.0, 0.0, 11.96], [1.84, 1.84, 13.28], [0.0, 0.0, 16.36], [1.84, 1.84, 17.68], [0.0, 11.02, 19.38], [1.84, 1.84, 21.05], [3.68, 3.68, 22.35], [1.84, 5.52, 7.26], [0.0, 3.68, 8.58], [1.84, 5.52, 10.26], [0.0, 3.68, 11.96], [1.84, 5.52, 13.28], [0.0, 3.68, 16.36], [1.84, 5.52, 17.68], [0.0, 3.69, 19.37], [1.84, 5.52, 21.06], [0.0, 7.35, 22.41], [1.84, 9.2, 7.26], [0.0, 7.36, 8.58], [1.84, 9.2, 10.26], [0.0, 7.36, 11.96], [1.84, 9.2, 13.28], [0.0, 7.36, 16.36], [1.84, 9.2, 17.68], [0.0, 7.37, 19.38], [1.84, 9.2, 21.12], [0.0, 0.01, 22.41], [0.03, 6.44, 35.94], [1.87, 5.14, 35.88], [1.87, 2.21, 35.88], [1.87, 3.67, 34.14], [0.03, 2.28, 34.12], [0.03, 5.07, 34.12], [0.02, 6.43, 32.28], [1.87, 5.04, 32.26], [1.87, 2.31, 32.26], [1.87, 3.67, 30.43], [0.03, 2.29, 30.43], [0.03, 5.06, 30.43], [0.03, 6.34, 28.57], [1.87, 4.97, 28.53], [1.87, 2.38, 28.53], [1.87, 3.67, 26.53], [0.03, 2.24, 26.65], [0.03, 5.11, 26.64], [0.03, 6.63, 24.88], [1.87, 5.28, 24.93], [1.87, 2.07, 24.93], [0.03, 0.92, 35.94], [1.87, 10.66, 35.88], [1.87, 7.73, 35.88], [1.87, 9.19, 34.14], [0.03, 7.8, 34.12], [0.03, 10.59, 34.12], [0.02, 0.91, 32.28], [1.87, 10.56, 32.26], [1.87, 7.83, 32.26], [1.87, 9.19, 30.43], [0.03, 7.81, 30.43], [0.03, 10.58, 30.43], [0.03, 1.01, 28.57], [1.87, 10.73, 28.67], [1.87, 7.66, 28.67], [1.87, 9.19, 27.04], [0.03, 7.82, 26.83], [0.03, 10.57, 26.83], [0.03, 0.72, 24.88], [1.87, 10.41, 25.1], [1.87, 7.98, 25.1]], "relaxed_positions_A": [[1.84, 1.84, 7.26], [0.0, 11.04, 8.58], [1.84, 1.84, 10.26], [0.0, 0.0, 11.96], [1.84, 1.84, 13.28], [0.0, 0.0, 16.36], [1.84, 1.84, 17.68], [0.0, 11.02, 19.39], [1.84, 1.83, 21.07], [3.68, 3.68, 22.35], [1.84, 5.52, 7.26], [0.0, 3.68, 8.58], [1.84, 5.52, 10.26], [0.0, 3.68, 11.96], [1.84, 5.52, 13.28], [0.0, 3.68, 16.36], [1.84, 5.52, 17.68], [0.0, 3.68, 19.37], [1.84, 5.53, 21.07], [0.0, 7.35, 22.44], [1.84, 9.2, 7.26], [0.0, 7.36, 8.58], [1.84, 9.2, 10.26], [0.0, 7.36, 11.96], [1.84, 9.2, 13.28], [0.0, 7.36, 16.36], [1.84, 9.2, 17.68], [0.0, 7.37, 19.39], [1.84, 9.2, 21.12], [0.0, 0.01, 22.44], [0.02, 6.44, 36.06], [1.86, 5.14, 36.0], [1.86, 2.21, 36.0], [1.86, 3.68, 34.26], [0.02, 2.28, 34.24], [0.02, 5.07, 34.24], [0.02, 6.43, 32.4], [1.86, 5.04, 32.38], [1.86, 2.31, 32.38], [1.86, 3.67, 30.54], [0.02, 2.29, 30.55], [0.02, 5.06, 30.54], [0.02, 6.32, 28.69], [1.86, 4.97, 28.64], [1.86, 2.38, 28.64], [1.86, 3.68, 26.63], [0.02, 2.26, 26.76], [0.02, 5.09, 26.76], [0.02, 6.64, 24.98], [1.86, 5.31, 25.07], [1.86, 2.04, 25.07], [0.02, 0.92, 36.06], [1.86, 10.66, 36.0], [1.86, 7.73, 36.0], [1.86, 9.2, 34.26], [0.02, 7.8, 34.24], [0.02, 10.6, 34.24], [0.02, 0.91, 32.4], [1.86, 10.56, 32.38], [1.86, 7.83, 32.38], [1.86, 9.19, 30.54], [0.02, 7.81, 30.55], [0.02, 10.58, 30.54], [0.02, 1.03, 28.69], [1.86, 10.78, 28.8], [1.86, 7.61, 28.8], [1.86, 9.2, 27.22], [0.02, 7.82, 26.96], [0.02, 10.57, 26.96], [0.02, 0.71, 24.99], [1.86, 10.38, 25.23], [1.86, 8.01, 25.23]], "largest_force_eV_per_A": 0.033}, "run_times": ["structure search with the learned potential PET-MAD and D3 (72 atoms): 87 s on 16 vCPUs (Intel Xeon).", "r²SCAN+rVV10 relaxation of a slab in our DFT code, 3 runs (30 to 72 atoms): 33 to 150 s each on 16 vCPUs (AMD EPYC).", "r²SCAN+rVV10 single point of a slab in our DFT code, 3 runs (30 to 72 atoms): 29 to 254 s each on 16 vCPUs (AMD EPYC)."]}